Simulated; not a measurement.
{"formula": "Ba3SbN", "space_group": "P6_3/mmc", "property": "electric field gradients and quadrupole couplings", "method": {"name": "r²SCAN+rVV10", "program": "dft", "known_error": "In our tests on 74 crystals, 83 quadrupole couplings of various elements lay typically 10% from the measured ones, and within 25% four times in five, though small ones can be far off."}, "notes": ["The gradients are for atoms at rest. Vzz is the tensor's principal value of largest size. A coupling is the size of eQVzz/h, for the isotope's tabulated quadrupole moment Q (Stone, IAEA, INDC(NDS)-0833, 2021).", "Spin–orbit coupling is left out, which can move the gradients at and beside Sb. In our tests it moved some heavy elements' by next to nothing, and Bi's in Bi₂Se₃ by over half.", "The remaining notes are on the crystal's structure and ground state.", "Without spin–orbit coupling, a narrow gap in r²SCAN+rVV10 of a compound of Sb, Te, Hg or Tl can be too wide as well as too narrow."], "caution": "Some of these results are doubtful; see the notes after them.", "values": {"sites": {"Ba": {"Vzz_1e21_V_per_m2": 6.2, "asymmetry": 0.9, "isotope": "137Ba", "quadrupole_coupling_size_MHz": 35.4, "highest_NQR_line_MHz": 19.9}, "Sb": {"Vzz_1e21_V_per_m2": 3.55, "asymmetry": 0.0, "Vzz_axis": "along c", "isotope": "121Sb", "quadrupole_coupling_size_MHz": 46.6, "highest_NQR_line_MHz": 14.0}, "N": {"Vzz_1e21_V_per_m2": -0.7, "asymmetry": 0.0, "isotope": "14N", "quadrupole_coupling_size_MHz": 0.345, "highest_NQR_line_MHz": 0.259}}}, "structure": {"cell": {"a": 7.529, "c": 6.626}, "sites": [["Ba", "6h", 0.8396, 0.6792, 0.25], ["Sb", "2c", "1/3", "2/3", 0.25], ["N", "2a", 0, 0, 0]], "relaxed_in": "r²SCAN+rVV10", "starting_structure": "a calculated one from the Materials Project"}, "ground_state": {"method": "r²SCAN+rVV10", "program": "dft", "energy_above_hull_meV_per_atom": 0, "magnetic_order": "none"}, "notes_on_the_results": {"notes": ["By Löwdin's projections, Sb's p orbital along the axis of Vzz holds 1.34 electrons, and the two across it 1.32 each on average. These counts move charge from anions to cations, so they compare only between sites with like neighbours, and to about 0.03 electron. So small an imbalance says little about the gradient.", "Where the asymmetry is near 1, Vzz's sign and axis say little.", "The remaining notes are on the crystal's structure and ground state.", "Learned potentials relaxed some other structures of this formula and put them higher, and DFT didn't calculate them, so one may still be lower."]}, "run_times": {"this_property": ["r²SCAN+rVV10 single point with electric field gradients (10 atoms, 150 k-points): 9 s on 4 vCPUs (AMD EPYC).", "r²SCAN+rVV10 single point (10 atoms, 150 k-points): 20 s on 4 vCPUs (Intel Xeon).", "Together these used 1.9 vCPU-minutes."]}}